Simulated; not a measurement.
{"formula": "La2Mg4PtAu", "space_group": "Amm2", "property": "optical response and colour of a metal", "method": {"name": "r²SCAN", "program": "dft", "known_error": "In our tests on 21 metals, its reflectance near 633 nm missed the measured one by 4 percentage points in the median, but by 19 to 28 in copper, TiN and AuAl₂, and in an earlier test by 38 in VN."}, "notes": ["The spectrum is that of independent particles, without local fields or spin–orbit coupling. The free electrons' damping isn't calculated, but taken as 0.1 eV. The transitions between bands are smeared by 0.1 eV, and their lifetimes, which would smooth peaks and dips, are left out.", "A reflectance is a flat surface's at normal incidence, and the colour is that of its mirror reflection in daylight. They and ε are means over polarisations. The film is free-standing and has that mean ε, and the sunlight is AM1.5G. The sphere is far smaller than the wavelength, and a value for a range is a mean over photon energy.", "r²SCAN misplaces the f levels of La, so the transitions from or to them are unreliable.", "The lowest plasmon is taken as the first energy at which ε₁ rises through zero with an ε₂ under 2, or under 5 if that zero is sharp. The strongest peak of energy loss can lie far higher. Over 8 eV ε₁ often grazes zero, so the plasmon can be many eV wide, and another zero could have counted. Its energy hasn't been tested against measurement."], "values": {"unscreened_plasma_energy_of_free_electrons_eV": 3.25, "least_unscreened_plasma_energy_over_polarisations_eV": 2.71, "polarisation_of_plasmon_and_onset": "along b", "lowest_plasmon_eV": 11.12, "interband_onset_eV": null, "reflectance_percent": {"450 nm": 60, "550 nm": 62, "633 nm": 62, "650 nm": 62}, "permittivity_at_633_nm": {"ε1": -7.1, "ε2": 22}, "interband_ε2": {"0.5 eV": 56, "0.75 eV": 42, "1 eV": 30, "1.25 eV": 25, "1.5 eV": 25, "2 eV": 21, "3 eV": 8.1, "5 eV": 5.6}, "plasmonic_quality_−ε1/ε2_at_633_nm": 0.32, "colour_CIELAB": {"L*": 83, "a*": 0, "b*": 2, "C*": 2}, "sunlight_absorbed_by_an_opaque_piece_percent": 39, "daylight_through_a_10_nm_film_percent": 24, "width_of_hyperbolic_range_eV": 0.0, "absorption_of_a_small_sphere_in_water_um2_per_um3": {"400 to 700 nm": 20, "700 to 1350 nm": 5.3}, "mean_interband_ε2_from_800_to_2500_nm": 34}, "structure": {"cell": {"a": 8.284, "b": 4.43, "c": 10.503}, "sites": [["La", "2a", 0, 0, 0], ["La", "2b", 0.5, 0, 0.1166], ["Mg", "4c", 0.19, 0, 0.7135], ["Mg", "4c", 0.2997, 0, 0.404], ["Pt", "2a", 0, 0, 0.2834], ["Au", "2b", 0.5, 0, 0.8284]], "relaxed_in": "r²SCAN", "starting_structure": "a calculated one from the Open Quantum Materials Database"}, "ground_state": {"method": "r²SCAN", "program": "dft", "energy_above_hull_meV_per_atom": 1, "magnetic_order": "none"}, "notes_on_the_results": {"notes": ["The free electrons' plasma energy is 3.25 eV (2.7 along a, 4.1 along b and 2.7 along c). The plasmon is given for light polarised along b, where the crystal conducts best. With the transitions between bands, the lowest plasmon lies at 11.12 eV, where that polarisation's ε₁ rises through zero and ε₂, with the free electrons' part, is 0.80.", "Up to 8 eV, the mean ε₂ of the transitions between bands has a local peak of 6.7 at 4.1 eV. For light polarised along b, the ε₂ of the transitions between bands is already over 1 at 0.3 eV, the lowest energy that is looked at, so no onset is given. A clear window, in which it stays under 1 just above the plasmon, is looked for only where the plasmon lies under 5 eV.", "At 633 nm, depending on the polarisation, it reflects 61% along a, 64% along b and 62% along c, a contrast of 2 points by the unrounded values.", "Between 0.5 and 5 eV, a small sphere of it in water absorbs with its most prominent peak at 3.52 eV, where its cross-section for each volume is 69 μm² per μm³ and ε is −2.4 + 4.8i for the polarisation that absorbs most. The sphere's plasmon needs ε₁ near −3.5 and a small ε₂.", "From 0.97 eV to 1.78 eV, ε₁ is negative for one polarisation and positive for another, and that is the widest of several such stretches. But to count as hyperbolic it has to be larger in size than ε₂ in both, and no such range is 0.05 eV wide. Within that stretch it comes nearest at 1.32 eV, where ε is −1.1 + 24i along a, −10 + 23i along b and 8.8 + 28i along c."]}, "run_times": {"this_property": ["r²SCAN single point with independent-particle optics (8 atoms, 288 k-points, 83 empty bands, k·p interpolation between the k-points): 31 min on 4 vCPUs (AMD EPYC)."]}}